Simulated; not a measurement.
{"formula": "Zr6SiTe2", "space_group": "P-62m", "property": "relaxed structure and formation energy", "method": {"name": "r²SCAN", "program": "dft", "known_error": "On compounds other than oxides and halides in our tests, it missed measured formation enthalpies by 0.06 eV per atom and volumes by 1.6% on average. Its competing phases and elements may have used any of our builds. Put on one zero, their energies agreed within 0.13 meV per atom in nine of ten, but about one magnetic run in fifty ended in another state."}, "notes": ["A learned potential took the relaxation's first steps, and DFT finished it. No distortion of lower symmetry was looked for, except any that an order of spins or orbitals brings, so the crystal may be unstable against one.", "The values with spin–orbit coupling rest on a further run, with no atom moved and the spins started along c. All the others leave it out.", "The hull is built from a list of measured and predicted phases of these elements, in the same method. Most of those were relaxed by a learned potential and then loosely by DFT, which in a few left the potential's cell as it was.", "In our tests the cohesive energies of 22 transition metals missed by 0.4 eV per atom on average, and a compound carries its elements' errors in proportion.", "The states at the Fermi level are averaged over about 0.1 eV.", "A label such as Zr1 counts that element's sites, in the structure's order.", "Our list of phases has no other structure of this formula, so none was compared."], "caution": "Some of these results are doubtful; see the notes after them.", "values": {"formation_energy_eV_per_atom": -0.742, "energy_above_hull_meV_per_atom": 39, "cohesive_energy_eV_per_atom": 5.56, "band_gap_eV": 0.0, "states_at_fermi_level_per_eV_per_atom": 0.75, "unenhanced_sommerfeld_coefficient_mJ_per_K2_per_mol_of_atoms": 1.77, "density_g_per_cm3": 7.11, "volume_Å3_per_atom": 21.56, "magnetic_order": "ferromagnetic", "kind_of_order_is_decided_in_this_method": true, "net_moment_μB_per_formula_unit": 1.11, "formation_energy_with_spin_orbit_eV_per_atom": -0.738, "band_gap_with_spin_orbit_eV": 0.0, "states_at_fermi_level_with_spin_orbit_per_eV_per_atom": 0.78, "dimensions_of_bonding": 3, "is_polar": false, "nearest_neighbours_Å": {"Zr–Si": 2.68, "Zr–Te": 2.93}, "neighbours": {"Zr1": "4 Te at 3.03 Å, 1 Si at 3.03 Å and 6 Zr (4 at 3.29 and 2 at 3.34 Å)", "Zr2": "2 Si at 2.68 Å, 2 Te at 2.93 Å and 8 Zr (2 at 3.19, 4 at 3.29 and 2 at 3.34 Å)", "Si": "9 Zr (6 at 2.68 and 3 at 3.03 Å) [tricapped trigonal prism]", "Te": "9 Zr (3 at 2.93 and 6 at 3.03 Å)"}, "shortest_distances_of_other_pairs_Å": {"Si–Si": 3.9}, "lowest_mixture_of_other_formulas": [{"formula": "Zr5Si2Te", "space_group": "I4/mcm", "share_of_atoms": 0.444, "formation_energy_eV_per_atom": -0.912, "structure_is_by_analogy": true}, {"formula": "Zr3Te", "space_group": "I-4", "share_of_atoms": 0.413, "formation_energy_eV_per_atom": -0.577, "structure_is_from": "the Materials Project"}, {"formula": "Zr5Te4", "space_group": "I4/m", "share_of_atoms": 0.143, "formation_energy_eV_per_atom": -0.961, "structure_is_from": "the Materials Project"}], "energy_above_that_mixture_meV_per_atom": 39}, "structure": {"cell": {"a": 7.583, "c": 3.896}, "sites": [["Zr", "3f", 0.4, 0, 0], ["Zr", "3g", 0.7572, 0, 0.5], ["Si", "1a", 0, 0, 0], ["Te", "2d", "1/3", "2/3", 0.5]], "relaxed_in": "r²SCAN", "before_relaxation": {"source": "a guess, made by putting other elements into another crystal's structure, and relaxing or resizing it with learned potentials", "space_group": "P-62m", "cell": {"a": 7.633, "c": 3.857}, "sites": [["Zr", "3f", 0.3888, 0, 0], ["Zr", "3g", 0.7569, 0, 0.5], ["Si", "1a", 0, 0, 0], ["Te", "2d", "1/3", "2/3", 0.5]]}}, "notes_on_the_results": {"notes": ["Through its 4 Te, Zr1 shares edges with 8 Zr, and corners with 16 Zr (Zr–Te–Zr 67 to 140°). Through its 2 Te, Zr2 shares edges with 2 Zr, and corners with 12 Zr (Zr–Te–Zr 67 to 140°). That count leaves out Si.", "The formation energy is relative to ω-Zr (lower in r²SCAN than its usual form), diamond Si and trigonal Te.", "The relaxed crystal is itself among the listed phases, one built by analogy with a form of Zr₆SiSb₂.", "DFT often gives a metal weak moments that the real one lacks, so this one's may not be real."]}, "run_times": {"relaxation_and_ground_state": ["The learned potential PET-MAD, first guess at the structure, which DFT may not use (9 atoms): 11 s on 4 vCPUs (Intel Xeon).", "r²SCAN single point, 9 runs (9 atoms): from 12 s (225 k-points, light settings) to 49 s (637 k-points, spin-polarised) on 4 vCPUs (AMD EPYC), summing to 4.2 min.", "r²SCAN single point, 4 runs (18 atoms, spin-polarised, light settings): from 23 s (5×5×5 k-mesh) to 1.8 min (162 k-points) on 16 vCPUs (AMD EPYC), summing to 3.5 min.", "r²SCAN relaxation (9 atoms, 250 k-points, spin-polarised, 8 steps): 41 s on 16 vCPUs (AMD EPYC).", "r²SCAN single point with band energies (9 atoms, 637 k-points, bands at 128 k-points, spin-polarised): 43 s on 16 vCPUs (Intel Xeon).", "r²SCAN single point with density of states (9 atoms, 128 k-points, 1,024-point k-mesh for the density of states, spin-polarised): 19 s on 16 vCPUs (AMD EPYC).", "r²SCAN+SOC single point with density of states (9 atoms, 128 k-points, 1,024-point k-mesh for the density of states): 24 s on 16 vCPUs (AMD EPYC).", "Together these used 1.8 vCPU-hours."]}}